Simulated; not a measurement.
{"formula": "Na3SbS4", "space_group": "P-42_1c", "property": "the optical frequencies, with the atoms that move in each", "method": {"name": "lattice dynamics at Γ, starting from the crystal as relaxed in r²SCANh", "program": "our DFT code", "run_in": "r²SCANh", "as_run": ["Our DFT code calculated the vibrations at Γ by perturbation theory in r²SCANh, for the relaxed crystal. The force constants come from a coarser k-mesh than usual, and are corrected by the change that r²SCAN shows between the two."], "in_general": "The harmonic frequencies at the zone centre of the primitive cell are calculated in the ground state's own method and magnetic order, for a metal or an insulator. They leave out the longitudinal shift, anharmonicity and the rest of the zone, so they can't show that a crystal is stable. Against 15 or more crystals' measurements, r²SCAN's and HSE06's highest frequency was typically 2 or 3% off, more if soft. Our DFT code gives the force constants, or VASP the forces on displaced atoms, from which our own scripts take them. The scripts impose the crystal's symmetry and the acoustic sum rule, and find the modes."}, "notes": ["Our DFT code calculated the vibrations at Γ by perturbation theory in r²SCANh, for the relaxed crystal. The force constants come from a coarser k-mesh than usual, and are corrected by the change that r²SCAN shows between the two."], "values": {"lowest_optical_vibration_at_Γ_in_cm⁻¹": 27, "highest_vibration_at_Γ_without_the_longitudinal_shift_in_cm⁻¹": 400}, "structure": {"cell": {"a": 7.126, "c": 7.338}, "sites": [["Na", "2a", 0, 0, 0], ["Na", "4d", 0, 0.5, 0.0792], ["Sb", "2b", 0, 0, 0.5], ["S", "8e", 0.1697, 0.2099, 0.3197]], "relaxed_in": "r²SCANh", "starting_structure": "a measured one from the Crystallography Open Database"}, "notes_on_the_results": {"notes": ["Optical vibrations at Γ in cm⁻¹, each with the element that has the largest share of its kinetic energy: 27 (×2, 58% Na), 57 (×2, 84% Na), 72 (91% Na), 74 (84% Na), 77 (56% Sb), 77 (×2, 47% Sb), 92 (×2, 56% S), 114 (×2, 82% S), 116 (92% S), 124 (53% S), 130 (×2, 85% Na), 134 (89% Na), 137 (89% Na), 142 (×2, 91% Na), 142 (65% Na), 143 (58% S), 156 (99% S), 161 (×2, 50% Na), 165 (75% S), 178 (90% S), 178 (×2, 85% Na), 182 (89% S), 194 (74% S), 198 (94% S), 198 (×2, 60% S), 214 (×2, 70% S), 372 (100% S), 375 (100% S), 387 (78% S), 389 (×2, 78% S), 399 (73% S), 400 (×2, 72% S). In a polar crystal these are the transverse frequencies.", "Each element's frequency in cm⁻¹, if one of its atoms moved in every primitive cell, all in step, with the other atoms held, as a root mean square over sites and directions: Na 131, Sb 214 and S 239. The root mean square of all the frequencies at Γ, with the three acoustic ones as zero, is 202 cm⁻¹."]}, "run_times": {"this_calculation": ["Our DFT code, r²SCANh DFPT Γ-point phonons with their ground state (16 atoms, 3×3×3 k-mesh): 13 min on 32 vCPUs (AMD EPYC).", "Our DFT code, r²SCAN DFPT Γ-point phonons with their ground state, 2 runs (16 atoms): 31 s (3×3×3 k-mesh) and 32 s (48 k-points) on 16 vCPUs.", "Together these used 7.3 vCPU-hours."]}}